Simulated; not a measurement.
{"formula": "K2Li2ZrSe4", "space_group": "C2/m", "property": "Bader charges", "method": {"name": "r²SCAN, with Bader's analysis of the density", "program": "our DFT code", "known_error": "In our tests on over 100 crystals, our DFT code's and VASP's mean charges of an element differed by 0.01 e in the median, and by about 0.3 e at most, in perchlorates, where our DFT code's match a calculation with all the electrons."}, "notes": ["Sites are numbered by element in the order of the structure's list, and are given only where an element's atoms differ by 0.05 e or more.", "A Bader charge is not an oxidation state: in a salt it's usually smaller, and in an alloy it also counts how the atoms share the space.", "Our own script averages the atoms' charges, and gives any maximum of the density on a bond between two like atoms of a non-metal or metalloid to those atoms.", "The remaining notes are on the crystal's structure and ground state.", "The gap in r²SCAN is typically 20 to 30% too narrow, by our tests."], "structure": {"cell": {"a": 15.013, "b": 4.057, "c": 7.707, "beta": 110.25}, "sites": [["K", "4i", 0.1377, 0, 0.561], ["Li", "4i", 0.3192, 0, 0.0153], ["Zr", "2a", 0, 0, 0], ["Se", "4i", 0.1911, 0, 0.1746], ["Se", "4i", 0.4862, 0, 0.231]], "relaxed_in": "r²SCAN", "starting_structure": "a calculated one from the Alexandria database"}, "values": {"mean_charges_e": {"K": 0.81, "Li": 0.87, "Zr": 2.09, "Se": -1.36}, "charges_of_unlike_sites_e": {"Se1": -1.44, "Se2": -1.28}, "mean_basin_volumes_Å3": {"K": 21.9, "Li": 3.5, "Zr": 13.9, "Se": 38.9}}, "ground_state": {"method": "r²SCAN", "program": "our DFT code", "energy_above_hull_meV_per_atom": 0, "magnetic_order": "none"}, "run_times": {"this_property": ["Our DFT code, r²SCAN single point with Bader charges (9 atoms, 200 k-points): 33 s on 4 vCPUs (Intel Xeon)."]}}